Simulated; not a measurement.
{"formula": "AgBi3O6", "space_group": "P2/m", "property": "phonon spectrum", "method": {"name": "harmonic phonons by finite displacements in r²SCAN", "program": "Our DFT code for the forces and phonopy 4.13 for the interpolation, with our own scripts for the force constants and sums", "known_error": "In our tests of r²SCAN, 11 of 136 crystals with a measured structure had an imaginary mode, and in 7 crystals whose lowest mode was at 20i to 73i cm⁻¹, VASP's lay within 9 cm⁻¹ of it."}, "notes": ["The force constants are from frozen waves at 8 distinct wavevectors, on a superlattice that is at least 7 Å across.", "The LO–TO splitting is from Born charges and ε∞ found by perturbation theory in our DFT code with r²SCAN.", "The optical frequencies at Γ are without the shift of the longitudinal modes.", "The zone's boundary is listed only where a wave doubles the cell.", "The dispersion's lines are in the reciprocal axes of the conventional cell, and run from Γ up to the wave that doubles the primitive cell. A point with * is interpolated, which is least sure for the lowest branches, and can make a real mode imaginary. At ζ = 0 the longitudinal modes have their shift for that direction. On a superlattice under 10 Å across, a low mode with * can be off by half or more, as one was in our test of HfVGe.", "A negative frequency is an imaginary one.", "Wavevectors q are in the reciprocal axes of the conventional cell.", "The vibrations are calculated without spin–orbit coupling, which can shift them with such heavy atoms.", "The remaining notes are on the crystal's structure and ground state.", "r²SCAN puts Cu's and Ag's filled d levels too high, so such a compound's gap is typically 0.8 to 1.5 eV too narrow, and can close."], "caution": "Some of these results are doubtful; see the notes after them.", "structure": {"cell": {"a": 3.955, "b": 5.677, "c": 6.953, "beta": 101.26}, "sites": [["Ag", "1a", 0, 0, 0], ["Bi", "1c", 0, 0, 0.5], ["Bi", "2n", 0.3827, 0.5, 0.2371], ["O", "2l", 0.5, 0.2672, 0.5], ["O", "4o", 0.0799, 0.243, 0.8051]], "relaxed_in": "r²SCAN", "starting_structure": "a calculated one, made by putting other elements into a structure from the Materials Project or the Crystallography Open Database and relaxing it with the learned potential PET-OMat"}, "values": {"has_imaginary_modes": true, "most_imaginary_frequency_cm-1": -88, "most_imaginary_at": "q = (1/2, 0, 0)", "highest_frequency_cm-1": 596, "optical_frequencies_at_gamma_cm-1": [31, 76, 78, 85, 88, 88, 110, 123, 155, 174, 216, 225, 231, 242, 255, 264, 337, 347, 356, 377, 404, 439, 477, 496, 519, 547, 576], "highest_longitudinal_frequency_at_gamma_cm-1": 593, "frequencies_at_zone_boundary_cm-1": {"q = (1/2, 0, 0)": [-88, 43, 53, 67, 79, 87, 109, 110, 119, 123, 131, 145, 158, 168, 234, 237, 257, 276, 291, 293, 312, 370, 411, 442, 447, 481, 488, 513, 518, 523], "q = (1/2, 0, 1/2)": [-82, 51, 62, 67, 71, 85, 104, 119, 121, 128, 130, 143, 145, 160, 215, 224, 244, 263, 308, 326, 336, 367, 408, 415, 441, 479, 493, 511, 518, 545], "q = (0, 1/2, 0)": [-51, 31, 47, 52, 62, 76, 90, 96, 113, 119, 140, 153, 169, 172, 246, 252, 280, 298, 309, 332, 362, 377, 403, 435, 438, 474, 500, 522, 533, 589], "q = (0, 1/2, 1/2)": [-37, 38, 60, 67, 78, 80, 84, 94, 122, 147, 151, 160, 169, 184, 201, 237, 238, 318, 327, 347, 354, 380, 410, 426, 443, 444, 521, 522, 527, 591], "q = (0, 0, 1/2)": [22, 30, 35, 58, 68, 69, 74, 90, 96, 129, 136, 158, 172, 200, 229, 232, 251, 273, 304, 307, 308, 373, 399, 422, 466, 506, 514, 528, 545, 596], "q = (1/2, 1/2, 0)": [37, 51, 61, 65, 71, 83, 86, 87, 102, 108, 121, 148, 208, 213, 223, 252, 253, 271, 307, 309, 330, 353, 395, 441, 463, 475, 484, 511, 516, 519], "q = (1/2, 1/2, 1/2)": [38, 60, 66, 75, 80, 84, 91, 92, 110, 114, 123, 147, 154, 178, 222, 250, 255, 259, 287, 301, 338, 388, 392, 430, 459, 475, 491, 513, 519, 530]}, "dispersion_cm-1": {"(ζ, 0, 0)": {"ζ = 0": [0, 0, 0, 39, 78, 85, 86, 88, 96, 123, 127, 155, 174, 225, 231, 242, 252, 264, 280, 347, 356, 377, 404, 410, 443, 477, 496, 519, 547, 576], "ζ = 1/4*": [29, 35, 49, 55, 70, 82, 84, 102, 114, 125, 128, 151, 161, 214, 240, 246, 247, 268, 284, 308, 327, 387, 408, 420, 464, 478, 489, 504, 526, 552], "ζ = 1/2": [-88, 43, 53, 67, 79, 87, 109, 110, 119, 123, 131, 145, 158, 168, 234, 237, 257, 276, 291, 293, 312, 370, 411, 442, 447, 481, 488, 513, 518, 523]}, "(0, ζ, 0)": {"ζ = 0": [0, 0, 0, 31, 76, 78, 88, 88, 110, 122, 127, 155, 174, 216, 231, 242, 255, 259, 306, 337, 347, 377, 384, 404, 439, 477, 519, 547, 566, 576], "ζ = 1/4*": [-16, 24, 28, 66, 69, 78, 82, 89, 109, 117, 150, 154, 162, 192, 231, 244, 270, 292, 314, 339, 345, 363, 405, 410, 435, 485, 505, 532, 559, 581], "ζ = 1/2": [-51, 31, 47, 52, 62, 76, 90, 96, 113, 119, 140, 153, 169, 172, 246, 252, 280, 298, 309, 332, 362, 377, 403, 435, 438, 474, 500, 522, 533, 589]}, "(0, 0, ζ)": {"ζ = 0": [0, 0, 0, 32, 78, 82, 85, 88, 88, 123, 155, 158, 174, 220, 225, 231, 242, 264, 305, 338, 347, 356, 377, 404, 477, 496, 519, 529, 547, 593], "ζ = 1/4*": [17, 17, 33, 48, 71, 72, 83, 86, 92, 129, 141, 166, 166, 209, 222, 238, 248, 264, 305, 320, 326, 368, 390, 413, 471, 502, 516, 529, 546, 595], "ζ = 1/2": [22, 30, 35, 58, 68, 69, 74, 90, 96, 129, 136, 158, 172, 200, 229, 232, 251, 273, 304, 307, 308, 373, 399, 422, 466, 506, 514, 528, 545, 596]}}, "density_of_states": {"bin_width_cm-1": 40, "percent_of_modes": [3, 13, 14, 10, 5, 5, 9, 7, 5, 3, 6, 6, 7, 5, 2], "percent_imaginary": 0.9}, "mean_frequency_cm-1": null, "zero_point_energy_meV_per_atom": null, "vibrational_entropy_J_per_K_mol_atoms": null, "isochoric_heat_capacity_J_per_K_mol_atoms": null}, "ground_state": {"method": "r²SCAN", "program": "our DFT code", "energy_above_hull_meV_per_atom": 49, "magnetic_order": "none"}, "notes_on_the_results": {"notes": ["There are imaginary modes at 4 of the 8 wavevectors that were calculated. The lowest calculated mode is 88i cm⁻¹ at q = (1/2, 0, 0). It has 45% of its kinetic energy on Bi and 45% on O. O moves furthest. So the crystal would distort at 0 K, unless zero-point motion prevents it. Heat can make such a structure stable, which harmonic phonons can't show.", "The sums over the modes don't count as values, since they need every mode to be real. With every imaginary mode, which is 0.9% of all, taken as a real one of the same size, the sums over the zone give a mean frequency of 254 cm⁻¹, a zero-point energy of 47.3 meV per atom, and at 298 K an entropy of 28.8 and a heat capacity of 21.3 J/(K·mol of atoms).", "The remaining notes are on the crystal's structure and ground state.", "The crystal's relaxation began in space group P-1 with 10 atoms in the primitive cell, and ended within 0.03 Å of the higher symmetry of space group P2/m.", "Another structure of this formula, one from Alexandria in space group P2_1/c, lies 11 meV per atom below the crystal."]}, "run_times": {"this_property": ["Our DFT code, r²SCAN single point (10 atoms, 384 k-points): 28 s on 4 vCPUs (AMD EPYC).", "Our DFT code, r²SCAN single point, 85 runs: from 14 s (10 atoms, 384 k-points) to 55 s (20 atoms, 192 k-points) on 16 vCPUs, summing to 42 min.", "Our DFT code, r²SCAN DFPT permittivity and Born charges with their ground state (10 atoms, 144 k-points, further k-points of its own for the field's response): 29 s on 16 vCPUs (AMD EPYC).", "phonopy, phonon spectrum and thermal properties from given force constants (10 atoms): 3 s on 4 vCPUs (AMD EPYC).", "phonopy, phonon density of states from given force constants (10 atoms): 2 s on 4 vCPUs (AMD EPYC).", "phonopy, phonon dispersion from given force constants (10 atoms): 1 s on 4 vCPUs (AMD EPYC).", "Together these used 11 vCPU-hours."]}}